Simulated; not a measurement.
{"formula": "HfCuGe2", "space_group": "P4/nmm", "property": "surface energy and work function", "of": {"face": "(1 1 2)", "termination": "Ge, with Hf2Cu2Ge2 at 0.35 Å beneath it as cut"}, "method": {"name": "r²SCAN on a slab", "program": "dft", "known_error": "In our r²SCAN tests, work functions were 0.2 eV too low on average and up to 0.7 (37 faces of 16 crystals), and five elements' mean surface energies within 21% of measurement; compounds' are untested."}, "notes": ["The surface stress is rough: in our test on one face of a metal, it went from 0.8 to 1.9 N/m with the mesh and the thickness.", "The slab is bare and stoichiometric. A learned potential (PET-OMat) chose its cut and starting positions, from which r²SCAN relaxed it. A reconstruction may have been missed, and no other thickness was tried.", "The values leave out spin–orbit coupling."], "values": {"surface_energy_J_per_m2": 1.52, "work_function_eV": 4.56, "tensile_surface_stress_averaged_over_directions_N_per_m": 2.2, "outer_atoms_move_out_from_slab_middle_A": {"Ge": 0.13}}, "structure": {"origin_choice": 2, "cell": {"a": 3.766, "c": 9.101}, "sites": [["Hf", "2c", 0.25, 0.25, 0.2627], ["Cu", "2a", 0.75, 0.25, 0], ["Ge", "2b", 0.75, 0.25, 0.5], ["Ge", "2c", 0.25, 0.25, 0.8258]], "relaxed_in": "r²SCAN", "starting_structure": "a calculated one from the Materials Project", "slab": {"atoms": 40, "thickness_A": 11.5, "surface_cell": {"a": 5.33, "b": 10.55, "gamma": 90.0}}}, "ground_state": {"method": "r²SCAN", "program": "dft", "energy_above_hull_meV_per_atom": 0, "magnetic_order": "none"}, "notes_on_the_results": {"notes": ["The cut breaks 14.2 Hf–Ge (2.78 to 2.87 Å), 7.1 Cu–Ge (2.46 Å), 7.1 Hf–Cu (3.04 Å), 3.6 Cu–Cu (2.66 Å) and 3.6 Ge–Ge (2.66 Å) bonds per nm², for the two new faces together."]}, "run_times": {"this_property": ["The learned potential PET-OMat, first guess at the structure, which DFT may not use (8 atoms): 9 s on 4 vCPUs (Intel Xeon).", "The learned potential PET-OMat, screening and relaxations of candidate slabs, 3 runs (at most 112 atoms): from 20 s (1 face) to 2.0 min (12 faces) on 16 vCPUs, summing to 2.9 min.", "r²SCAN relaxation in a fixed cell, 4 runs (cell with vacuum): from 24 s (16 atoms, 100 k-points, 5 steps) to 85 s (40 atoms, 28 k-points, 5 steps) on 16 vCPUs (AMD EPYC), summing to 3.3 min.", "r²SCAN single point, 5 runs: from 19 s (16 atoms, 225 k-points, cell with vacuum) to 83 s (40 atoms, 66 k-points, cell with vacuum) on 16 vCPUs (AMD EPYC), summing to 3.9 min.", "r²SCAN single point, 3 runs (8 atoms): from 30 s (1,800 k-points) to 97 s (1,914 k-points) on 4 vCPUs (AMD EPYC), summing to 2.9 min.", "Together these used 2.9 vCPU-hours.", "These runs were for 4 cuts of its faces together."]}}